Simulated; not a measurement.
{"formula": "InGa4Sb5", "space_group": "R3m", "property": "refractive index and optical absorption", "method": {"name": "r²SCAN+rVV10 by independent particles, moved to HSE06's gap, without excitons, local fields, phonons or spin–orbit coupling", "program": "dft"}, "notes": ["The remaining notes are on the crystal's structure and ground state.", "With spin–orbit coupling a gap in r²SCAN+rVV10 is usually too narrow, so it needn't be nearer the real one than the gap without."], "caution": "Some of these results are doubtful; see the notes after them.", "values": {"refractive_index_at_589_nm": null, "onset_of_direct_absorption_at_1_per_μm_eV": null}, "structure": {"cell": {"a": 4.373, "c": 53.734}, "sites": [["In", "3a", 0, 0, 0], ["Ga", "3a", 0, 0, 0.1988], ["Ga", "3a", 0, 0, 0.4017], ["Ga", "3a", 0, 0, 0.5973], ["Ga", "3a", 0, 0, 0.8002], ["Sb", "3a", 0, 0, 0.0523], ["Sb", "3a", 0, 0, 0.248], ["Sb", "3a", 0, 0, 0.4509], ["Sb", "3a", 0, 0, 0.6463], ["Sb", "3a", 0, 0, 0.8495]], "relaxed_in": "r²SCAN+rVV10", "starting_structure": "a calculated one from the Materials Project"}, "ground_state": {"method": "r²SCAN+rVV10", "program": "dft", "energy_above_hull_meV_per_atom": 15, "magnetic_order": "none"}, "notes_on_the_results": {"notes": ["The unshifted direct gap is under 0.15 eV. The dipoles grow as one over that gap, and a shift doesn't shrink them, so the absorption near the edge can be far too high. So none of the figures in these notes is given as a value.", "Optical spectrum by independent particles, in the DFT code with r²SCAN+rVV10, without excitons, local fields, phonons or spin–orbit coupling. Every transition is moved up by 0.33 eV, which makes the least direct gap 0.45 eV, as in HSE06. That is also its band gap.", "The transition across r²SCAN+rVV10's least direct gap, at Γ, is allowed: its Kane energy 2|p|²/m is 6.34 eV, as a mean over polarisations (9.5 across c and 0.00 along c). That is summed over the 2 transitions within about 0.03 eV of the lowest.", "Averaged over polarisations, absorption reaches 1 per μm (10⁴ cm⁻¹) at 0.63 eV, which is 0.18 eV above the band gap of 0.45 eV, and 10 per μm at 1.85 eV. At 589 nm (2.10 eV) it is 31 per μm.", "Some polarisation reaches 1 per μm at 0.51 eV, and at 0.72 eV all of them do, a spread of 0.21 eV. By axis, it is first reached at 0.51 eV across c and 0.72 eV along c.", "Up to 7 eV, the mean ε₂ has peaks of 16 at 2.3 eV and 29 at 4.2 eV.", "With the ions held, the mean permittivity is 14.44 in the static limit, for a long-wave index of 3.80 and a birefringence of 0.039. At 589 nm the mean refractive index is 4.91 (4.82 across c and 5.09 along c), with a birefringence of 0.275. That photon's energy lies above the direct gap, so the index there is the real part of a complex one, and can change fast with the wavelength. The mean index doesn't rise from 656 nm to 486, where it is 4.68 and 3.87, so it has no Abbe number.", "Sunlight (AM1.5G) offers 66.8 mA/cm² above the band gap of 0.45 eV, of which a film 500 nm thick on a mirror, with no reflection at its front, absorbs 60.3. With only the radiative loss of a perfect absorber with that gap, the film's efficiency would be 11.1%.", "The shift exceeds the gap that it corrects, so the strength of the absorption near the edge is uncertain. If p, d or f levels of Sb form a band edge, spin–orbit coupling mixes them, which can shrink the spread between polarisations.", "The remaining notes are on the crystal's structure and ground state.", "In r²SCAN+rVV10, a gap as narrow as this crystal's is often half the real one, or less."], "on_the_method": {"known_error": "Our tests don't cover a spectrum that fails its checks."}}, "run_times": {"this_property": ["HSE06 single point with band energies, 2 runs (10 atoms, 64 k-points, bands at 3 k-points): 44 to 97 s each on 16 vCPUs (AMD EPYC).", "r²SCAN+rVV10 single point with independent-particle optics, 2 runs (10 atoms, 128 k-points): 43 s (1 k-point for the optics, 14 empty bands) and 55 min (53 empty bands) on 4 vCPUs (AMD EPYC).", "Together these used 4.3 vCPU-hours."]}}